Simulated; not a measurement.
{"formula": "LaCo3Ni2", "space_group": "P6/mmm", "property": "optical response and colour of a metal", "method": {"name": "r²SCAN", "program": "dft", "known_error": "In our tests on 21 metals, its reflectance near 633 nm missed the measured one by 4 percentage points in the median, but by 19 to 28 in copper, TiN and AuAl₂, and in an earlier test by 38 in VN."}, "notes": ["The spectrum is that of independent particles, without local fields or spin–orbit coupling. The free electrons' damping isn't calculated, but taken as 0.1 eV. The transitions between bands are smeared by 0.1 eV, and their lifetimes, which would smooth peaks and dips, are left out.", "A reflectance is a flat surface's at normal incidence, and the colour is that of its mirror reflection in daylight. They and ε are means over polarisations. The film is free-standing and has that mean ε, and the sunlight is AM1.5G. The sphere is far smaller than the wavelength, and a value for a range is a mean over photon energy. The dip is the lowest clear local minimum from 390 to 750 nm, and its place is only rough.", "These are the figures of the magnetic order that is given, and can change much with that order. The plasma energy and colour can be far off if the moments are false. r²SCAN misplaces the f levels of La, so the transitions from or to them are unreliable.", "The lowest plasmon is taken as the first energy at which ε₁ rises through zero with an ε₂ under 2, or under 5 if that zero is sharp. The strongest peak of energy loss can lie far higher. Over 8 eV ε₁ often grazes zero, so the plasmon can be many eV wide, and another zero could have counted. Its energy hasn't been tested against measurement.", "The remaining notes are on the crystal's structure and ground state.", "r²SCAN puts the magnetic metals Cr, Fe and Co too low in energy beside many of their compounds, so one that has been made can seem unstable, most of all where that element is among its competing phases.", "r²SCAN can give a metal moments that are too large, or that the real one lacks, and can choose the wrong order."], "caution": "The crystal's structure or ground state is in some doubt; see the notes after the results.", "structure": {"cell": {"a": 4.908, "c": 4.111}, "sites": [["La", "1a", 0, 0, 0], ["Co", "3g", 0.5, 0, 0.5], ["Ni", "2c", "1/3", "2/3", 0]], "relaxed_in": "r²SCAN", "starting_structure": "a calculated one from the Alexandria database"}, "values": {"unscreened_plasma_energy_of_free_electrons_eV": 4.31, "polarisation_of_plasmon_and_onset": "none, as they are those of the mean ε", "lowest_plasmon_eV": 9.16, "interband_onset_eV": null, "reflectance_percent": {"450 nm": 57, "550 nm": 56, "633 nm": 60, "650 nm": 60}, "permittivity_at_633_nm": {"ε1": -4.2, "ε2": 23}, "dip_in_reflectance": {"wavelength_nm": 500, "reflectance_percent": 52}, "interband_ε2": {"0.5 eV": 60, "0.75 eV": 44, "1 eV": 39, "1.25 eV": 31, "1.5 eV": 30, "2 eV": 22, "3 eV": 14, "5 eV": 8.0}, "plasmonic_quality_−ε1/ε2_at_633_nm": 0.18, "colour_CIELAB": {"L*": 80, "a*": 4, "b*": 0, "C*": 4}, "sunlight_absorbed_by_an_opaque_piece_percent": 39, "daylight_through_a_10_nm_film_percent": 23, "width_of_hyperbolic_range_eV": 0.0, "absorption_of_a_small_sphere_in_water_um2_per_um3": {"400 to 700 nm": 15, "700 to 1350 nm": 4.7}, "mean_interband_ε2_from_800_to_2500_nm": 39}, "ground_state": {"method": "r²SCAN", "program": "dft", "energy_above_hull_meV_per_atom": 101, "magnetic_order": "ferromagnetic", "kind_of_order_is_decided_in_this_method": false}, "notes_on_the_results": {"notes": ["With the transitions between bands, the lowest plasmon lies at 9.16 eV, where the mean ε₁ rises through zero and ε₂, with the free electrons' part, is 1.9.", "The mean ε₂ of the transitions between bands is already over 1 at 0.3 eV, the lowest energy that is looked at, so no onset is given. A clear window, in which it stays under 1 just above the plasmon, is looked for only where the plasmon lies under 5 eV.", "At 633 nm, depending on the polarisation, it reflects 58% across c and 65% along c, a contrast of 7 points.", "The absorption of a small sphere of it in water has no strong, clear peak between 0.5 and 5 eV, but rises to 65 μm² per μm³ by 5 eV. The sphere's plasmon needs ε₁ near −3.5 and a small ε₂.", "From 1.30 eV to 1.46 eV, ε₁ is negative for one polarisation and positive for another. But to count as hyperbolic it has to be larger in size than ε₂ in both, and no such range is 0.05 eV wide. Within that stretch it comes nearest at 1.40 eV, where ε is 1.2 + 31i across c and −9.0 + 29i along c.", "The remaining notes are on the crystal's structure and ground state.", "The magnetic order is undecided, since the lowest states are too close to rank with confidence."]}, "run_times": {"this_property": ["r²SCAN single point with independent-particle optics (6 atoms, 1,200 k-points, 118 bands, k·p interpolation between the k-points, spin-polarised): 2.3 min on 4 vCPUs (AMD EPYC)."]}}